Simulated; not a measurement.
{"formula": "Ir2S3", "space_group": "Pbcn", "property": "relaxed structure and ground state", "method": {"name": "BEEF-vdW", "program": "VASP 6.6.1", "in_general": "The crystal is relaxed with density functional theory in VASP, a plane-wave PAW code, using BEEF-vdW, a nonlocal van der Waals functional that was trained on molecules, solids and surfaces, with spin. DFT starts from a learned potential's guess (PET-MAD or PET-OMat) where that lies near the starting structure, and from the starting structure too where the guess goes far. A few collinear magnetic orders are tried wherever a moment survives, and the relaxation keeps the starting symmetry unless such an order lowers it. All this is at 0 K, for perfectly ordered crystals, without zero-point energy, spin–orbit coupling or a Hubbard U. VASP gives the energies, forces and stresses, and our own optimiser moves the atoms and the cell, with the stress corrected for the finite cutoff."}, "values": {"volume_Å3_per_atom": 16.21, "density_g_per_cm3": 9.84, "formation_energy_eV_per_atom": -0.332, "band_gap_eV": 0.79, "least_direct_gap_eV": 0.83, "magnetic_order": "none"}, "structure": {"cell": {"a": 8.572, "b": 6.082, "c": 6.22}, "sites": [["Ir", "8d", 0.1076, 0.249, 0.03], ["S", "4c", 0, 0.5452, 0.25], ["S", "8d", 0.1499, 0.1092, 0.3909]], "relaxed_in": "BEEF-vdW", "starting_structure": "a calculated one from the Materials Project", "before_relaxation": {"space_group": "Pbcn", "cell": {"a": 8.514, "b": 6.04, "c": 6.175}, "sites": [["Ir", "8d", 0.108, 0.2492, 0.0296], ["S", "4c", 0, 0.5447, 0.25], ["S", "8d", 0.1501, 0.1094, 0.3911]]}}, "notes_on_the_results": {"notes": ["Relaxed Ir₂S₃: space group Pbcn, 20 atoms in the primitive cell, 16.21 Å³ per atom, 9.84 g/cm³", "Neighbours: Ir has 6 S at 2.33 to 2.44 Å [IrS₆ octahedron, angles 78 to 109°]. S1 has 4 Ir (2 at 2.33 and 2 at 2.44 Å). S2 has 4 Ir at 2.37 to 2.43 Å. The shortest Ir–Ir distance is 3.30 Å.", "Formation energy: −0.332 eV per atom, from fcc Ir (space group Fm-3m) and orthorhombic S₈ (space group Fddd).", "Magnetism: no moments survive from a start with parallel spins.", "Band gap (BEEF-vdW): 0.79 eV, indirect, from Γ to a point near k = (0, 0.23, 0). At their nearest, the two edges' k-points lie 0.24 Å⁻¹ apart. The least direct gap is 0.83 eV, at Γ. Here k is in the reciprocal axes of the conventional cell."]}, "run_times": {"this_calculation": ["VASP, BEEF-vdW single point, 3 runs (20 atoms): from 48 s (3×3×3 k-mesh, spin-polarised, light settings) to 1.7 min (64 k-points) on 32 vCPUs, summing to 4.0 min.", "The learned potential PET-OMat, finite-difference Hessian to precondition DFT's relaxation (20 atoms): 9 s on 4 vCPUs (Intel Xeon).", "VASP, BEEF-vdW relaxation (20 atoms, 36 k-points, 3 steps): 2.8 min on 32 vCPUs (AMD EPYC).", "VASP, BEEF-vdW single point with band energies (20 atoms, 72 k-points, bands at 129 k-points): 4.8 min on 32 vCPUs (AMD EPYC).", "Together these used 6.2 vCPU-hours."]}}